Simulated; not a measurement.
{"formula": "AgCuIn2Te2Se2", "space_group": "C2", "property": "spontaneous polarisation and its reversal", "method": {"name": "r²SCAN+rVV10, with a search for a non-polar structure from which the Berry phase could be followed, at 0 K", "program": "The DFT code, with our own scripts for that search", "known_error": "The error of these figures isn't known, since our tests against measurement counted no such run."}, "notes": ["Of six far references that were found, DFT was given only the one that a learned potential, PET-OMat, chose after relaxing each itself. No value here is the potential's.", "References were sought only in the crystal's primitive cell. An antipolar order that needs a larger cell wasn't tried, and could lie far lower, even below the crystal.", "The search can miss a real ferroelectric, as in our tests it did NaNO₂, which reverses by turning its groups.", "The values leave out spin–orbit coupling.", "The remaining notes are on the crystal's structure and ground state.", "The ground state's two gaps alone don't show whether spin–orbit coupling has inverted the bands.", "r²SCAN+rVV10 puts Cu's and Ag's filled d levels too high, so such a compound's gap is typically 0.6 to 1.1 eV too narrow, and can close.", "With spin–orbit coupling a gap in r²SCAN+rVV10 is usually too narrow, unless the bands are inverted, so it needn't be nearer the real one than the gap without."], "caution": "Some of these results are doubtful; see the notes after them.", "values": {"spontaneous_polarisation_μC_per_cm2": null, "switching_barrier_upper_bound_meV_per_atom": null, "polar_well_depth_upper_bound_meV_per_atom": null, "ideal_switching_field_upper_bound_MV_per_cm": null}, "structure": {"cell": {"a": 8.601, "b": 12.203, "c": 6.131, "beta": 134.63}, "sites": [["Ag", "2a", 0, 0, 0], ["Cu", "2b", 0, 0.2774, 0.5], ["In", "2a", 0, 0.5085, 0], ["In", "2b", 0, 0.7693, 0.5], ["Te", "4c", 0.2244, 0.1469, 0.961], ["Se", "4c", 0.2337, 0.384, 0.4908]], "relaxed_in": "r²SCAN+rVV10", "starting_structure": "a calculated one from the Materials Project"}, "ground_state": {"method": "r²SCAN+rVV10", "program": "dft", "energy_above_hull_meV_per_atom": 26, "magnetic_order": "none"}, "notes_on_the_results": {"notes": ["This run failed a check, so its figures are only in these notes, as calculated, and aren't given as values. The non-polar structure that was found is so distant that, without a firm path to it, it says little of the polar well.", "No polarisation or barrier is given. The reference is a non-polar structure halfway to the reversed crystal, but it has no gap, or one under 0.15 eV, in r²SCAN+rVV10 (whose gaps are usually too narrow). Each atom is taken straight to a nearby place of its kind in the reversed copy, so routes on which a group turns far, and most on which layers slide, aren't tried.", "Relaxed with its symmetry held, the reference has space group C2/m, and came out 309 meV per atom above the crystal.", "With its own axes and origin, it has a = 10.304 Å, b = 7.186 Å, c = 7.269 Å and beta = 133.72°, with Ag at 2a (0, 0, 0), Cu at 2d (0, 0.5, 0.5), In at 2b (0, 0.5, 0), In at 2c (0, 0, 0.5), Te at 4e (0.25, 0.25, 0) and Se at 4i (0.2744, 0, 0.4977).", "The reference lies so high that it says little of how firmly the crystal is polar, and no depth is given for the polar well.", "The search found only far references, which take a large shear, or a shift of over 1.2 Å for some atom or 0.56 Å as a root mean square. A real crystal may well not switch by so long a route."]}, "run_times": {"this_property": ["The learned potential PET-OMat, screening of polarisation-switching paths (8 atoms, 6 paths): 22 s on 4 vCPUs (AMD EPYC).", "r²SCAN+rVV10 relaxation, 3 runs (8 atoms): from 28 s (96 k-points, 11 steps) to 44 s (8×8×8 k-mesh, 7 steps) on 16 vCPUs, summing to 1.7 min.", "Together these used 29 vCPU-minutes."]}}